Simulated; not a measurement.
{"formula": "La3AgSnS7", "space_group": "P6_3", "property": "lattice thermal conductivity", "of": {"temperature_K": 300}, "method": {"name": "the phonons' Boltzmann equation with three-phonon, four-phonon and isotope scattering, and wave-like tunnelling between branches, on forces from r²SCAN", "program": "The DFT code, phono3py 4.13 and FourPhonon 1.3, with our own scripts for the force constants", "known_error": "In our test of r²SCAN near 300 K on 44 crystals that are bonded in three dimensions, it lay typically 13% above single crystals' measured values and 50% above polycrystals', and one in ten was off by a factor of 2."}, "notes": ["The crystal is taken as perfectly ordered, and any mixing of its elements on one kind of site, as in a solid solution, would usually lower the conductivity, and greatly if their masses differ widely.", "The conductivity is a mean over directions, for the perfect lattice as it is at 0 K, whether or not that survives to this temperature.", "The force constants were fitted to the forces in 58 randomly displaced supercells, with Born charges found by perturbation theory with r²SCAN.", "The strongest bonds set the cubic forces' share, which says little of a loosely held atom.", "The carriers' medians are weighted by the heat that each mode carries, and that of the free path needn't be the product of the other two. These medians follow whichever modes still carry the heat, so more scattering can raise them.", "Branches are counted from the lowest at each wavevector.", "The phonons' mesh has 275 wavevectors, and a listed mode's share of the heat is that of all its equivalent wavevectors together. The modes nearest Γ also stand for the longer waves that the mesh misses, so their shares, and those of the lowest frequencies, depend on the mesh.", "Tunnelling between branches is in the conductivity, and is left out of the shares of the heat and of the medians.", "The grains' walls are taken to scatter every phonon. The values by axis within one grain have the bulk crystal's tunnelling.", "Wavevectors q are in the reciprocal axes of the conventional cell.", "The values leave out spin–orbit coupling.", "The remaining notes are on the crystal's structure and ground state.", "r²SCAN puts Cu's and Ag's filled d levels too high, so such a compound's gap is typically 0.6 to 1.1 eV too narrow, and can close."], "structure": {"cell": {"a": 10.486, "c": 6.049}, "sites": [["Ag", "2a", 0, 0, 0], ["La", "6c", 0.1311, 0.359, 0.0654], ["Sn", "2b", "1/3", "2/3", 0.6435], ["S", "2b", "1/3", "2/3", 0.2541], ["S", "6c", 0.0953, 0.5788, 0.8108], ["S", "6c", 0.1003, 0.2664, 0.5392]], "relaxed_in": "r²SCAN", "starting_structure": "a calculated one from the Materials Project"}, "values": {"conductivity_W_per_m_K": 1.6, "conductivity_by_axis_W_per_m_K": {"a": 1.3, "b": 1.3, "c": 2.2}, "isotopically_pure_conductivity_W_per_m_K": 1.6, "conductivity_in_100_nm_grains_W_per_m_K": 1.2, "conductivity_by_axis_within_one_100_nm_grain_W_per_m_K": {"a": 0.94, "b": 0.94, "c": 1.6}, "frequency_below_which_heat_is_carried_in_100_nm_grains_cm-1": {"50%": 41, "90%": 92}, "percent_of_heat_by_the_lowest_three_branches_in_100_nm_grains": 58, "lattice_thermal_diffusivity_mm2_per_s": 1.0, "isochoric_heat_capacity_MJ_per_m3_K": 1.6, "heat_carriers": {"median_free_path_nm": 36, "median_speed_km_per_s": 2.2, "median_lifetime_ps": 16, "percent_of_heat_capacity_that_carries_half_the_heat": 0.61}, "frequency_below_which_heat_is_carried_cm-1": {"50%": 37, "90%": 74}, "percent_of_heat_by_frequency_cm-1": {"0 to 20": 20, "20 to 40": 34, "40 to 60": 29, "60 to 80": 8, "80 to 100": 3, "100 to 120": 2, "over 120": 4}, "percent_of_heat_by_branch": {"1": 22, "2": 33, "3": 11, "4": 14, "5": 3, "6": 3, "7 to 72": 15}, "modes_that_carry_the_most_heat": [{"branch": 2, "at": "q = (1/5, 0, 1/11)", "equivalent_wavevectors": 12, "frequency_cm-1": 23, "speed_km_per_s": 2.4, "lifetime_ps": 35, "percent_of_heat": 7.1}, {"branch": 4, "at": "q = (1/5, 0, 1/11)", "equivalent_wavevectors": 12, "frequency_cm-1": 42, "speed_km_per_s": 3.6, "lifetime_ps": 16, "percent_of_heat": 6.9}, {"branch": 2, "at": "q = (1/5, 0, 0)", "equivalent_wavevectors": 6, "frequency_cm-1": 19, "speed_km_per_s": 2.4, "lifetime_ps": 43, "percent_of_heat": 5.4}, {"branch": 1, "at": "q = (1/5, 0, 0)", "equivalent_wavevectors": 6, "frequency_cm-1": 18, "speed_km_per_s": 2.4, "lifetime_ps": 42, "percent_of_heat": 5.2}, {"branch": 1, "at": "q = (1/5, 0, 1/11)", "equivalent_wavevectors": 12, "frequency_cm-1": 19, "speed_km_per_s": 2.0, "lifetime_ps": 24, "percent_of_heat": 3.6}, {"branch": 4, "at": "q = (1/5, 0, 2/11)", "equivalent_wavevectors": 12, "frequency_cm-1": 55, "speed_km_per_s": 3.4, "lifetime_ps": 11, "percent_of_heat": 3.3}, {"branch": 2, "at": "q = (1/5, 0, 2/11)", "equivalent_wavevectors": 12, "frequency_cm-1": 31, "speed_km_per_s": 2.3, "lifetime_ps": 23, "percent_of_heat": 3.3}, {"branch": 3, "at": "q = (1/5, 0, 0)", "equivalent_wavevectors": 6, "frequency_cm-1": 30, "speed_km_per_s": 2.4, "lifetime_ps": 24, "percent_of_heat": 3.1}], "heat_capacity_weighted_anharmonic_linewidth_percent_of_frequency": 2.2, "cubic_forces_at_classical_thermal_displacements_percent_of_harmonic": 18, "four_phonon_percent_of_heat_carrying_phonons_scattering": 9, "tunnelling_percent_of_conductivity": 11}, "ground_state": {"method": "r²SCAN", "program": "dft", "energy_above_hull_meV_per_atom": 0, "magnetic_order": "none"}, "notes_on_the_results": {"notes": ["The conductivity would be 13% higher without four-phonon scattering, and unchanged in the relaxation-time approximation.", "Our own correction for the longest sound waves, which phono3py's mesh samples poorly, gives 14% of the conductivity.", "Tunnelling isn't calculated again for the mean values without four-phonon scattering, with one isotope of each element and in grains, but is held at 0.18 W/(m K).", "By the fitted force constants, the lowest optical mode at Γ is 33 cm⁻¹, moving the atoms mostly along c, with 83% of its kinetic energy on Ag and 12% on La; and the lowest mode of the waves that double the cell, at M, is 30 cm⁻¹, moving the atoms mostly along c, with 92% of its kinetic energy on Ag. Under 40 cm⁻¹ the fit can be off by tens of cm⁻¹, and can hide a weak instability.", "A separate calculation of its harmonic spectrum, by frozen waves, found no imaginary mode at its own wavevectors."]}, "run_times": {"this_property": ["Drawing of randomly displaced supercells: 3 s on 4 vCPUs (Intel Xeon).", "r²SCAN single point, 62 runs: from 15 s (72 atoms, 4 k-points) to 2.4 min (120 atoms, 6 k-points) on 16 vCPUs, summing to 37 min.", "r²SCAN DFPT permittivity and Born charges with their ground state (24 atoms, 45 k-points, further k-points of its own for the field's response): 80 s on 16 vCPUs (AMD EPYC).", "phono3py and FourPhonon, phonon Boltzmann transport with three-phonon scattering and randomly sampled four-phonon processes, after a fit of force constants to given forces (24 atoms, 275 three-phonon q-points): 4.0 min on 16 vCPUs (AMD EPYC).", "Together these used 11 vCPU-hours."]}}